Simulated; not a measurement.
{"formula": "HgI2Cl8", "space_group": "C2/c", "property": "relaxed structure and formation energy", "method": {"name": "r²SCAN+rVV10", "program": "dft", "known_error": "On crystals of molecules or chains in our tests, it missed measured formation enthalpies by 0.07 eV per atom and volumes by 3% on average. Its competing phases and elements may have used any of our builds. Put on one zero, their energies agreed within 0.13 meV per atom in nine of ten, but about one magnetic run in fifty ended in another state."}, "notes": ["The values with spin–orbit coupling rest on a further run, with no atom moved. All the others leave it out.", "The hull is built from a list of measured and predicted phases of these elements, in the same method. Most of those were relaxed by a learned potential and then loosely by DFT, which in a few left the potential's cell as it was.", "A label such as Cl1 counts that element's sites, in the structure's order.", "The formation energy is relative to solid Hg, solid I₂ and Cl₂ molecules.", "Our list of phases has no other structure of this formula, so none was compared.", "The gap of a halide in r²SCAN+rVV10 is typically 25 to 35% too narrow, by our tests."], "caution": "Some of these results are doubtful; see the notes after them.", "values": {"formation_energy_eV_per_atom": -0.462, "energy_above_hull_meV_per_atom": 27, "cohesive_energy_eV_per_atom": 1.75, "band_gap_eV": 2.3, "gap_is_direct": true, "least_direct_gap_eV": 2.3, "density_g_per_cm3": 3.71, "volume_Å3_per_atom": 30.04, "magnetic_order": "none", "formation_energy_with_spin_orbit_eV_per_atom": -0.461, "band_gap_with_spin_orbit_eV": 2.21, "least_direct_gap_with_spin_orbit_eV": 2.21, "dimensions_of_bonding": 1, "is_polar": false, "nearest_neighbours_Å": {"I–Cl": 2.38, "Hg–Cl": 2.44}, "neighbours": {"Hg": "6 Cl (2 at 2.44, 2 at 2.78 and 2 at 3.00 Å, the nearest two 166° apart)", "I": "4 Cl at 2.38 to 2.77 Å [ICl₄ square, uneven bonds, angles 86 to 93°]", "Cl1": "1 Hg at 2.44 Å and 1 I at 2.77 Å (Hg–Cl–I 94°)", "Cl2": "1 I at 2.38 Å", "Cl3": "1 I at 2.53 Å and 1 Hg at 2.78 Å (I–Cl–Hg 107°)", "Cl4": "1 I at 2.50 Å and 1 Hg at 3.00 Å (I–Cl–Hg 87°)"}, "lowest_mixture_of_other_formulas": [{"formula": "ICl3", "space_group": "P-1", "share_of_atoms": 0.727, "formation_energy_eV_per_atom": -0.355, "structure_is_from": "the Materials Project"}, {"formula": "HgCl2", "space_group": "Pnma", "share_of_atoms": 0.273, "formation_energy_eV_per_atom": -0.845, "structure_is_from": "the Materials Project"}], "energy_above_that_mixture_meV_per_atom": 27}, "structure": {"cell": {"a": 15.381, "b": 7.963, "c": 12.805, "beta": 122.55}, "sites": [["Hg", "4e", 0, 0.1653, 0.25], ["I", "8f", 0.2383, 0.5071, 0.4954], ["Cl", "8f", 0.0832, 0.1292, 0.4733], ["Cl", "8f", 0.086, 0.3768, 0.9707], ["Cl", "8f", 0.1419, 0.4023, 0.2738], ["Cl", "8f", 0.1517, 0.1008, 0.7844]], "relaxed_in": "r²SCAN+rVV10", "before_relaxation": {"source": "a calculated one from the Alexandria database", "space_group": "C2/c", "cell": {"a": 16.529, "b": 9.504, "c": 13.668, "beta": 125.59}, "sites": [["Hg", "4e", 0, 0.2349, 0.25], ["I", "8f", 0.2479, 0.4915, 0.5005], ["Cl", "8f", 0.0856, 0.134, 0.4585], ["Cl", "8f", 0.0995, 0.3999, 0.9576], ["Cl", "8f", 0.1457, 0.384, 0.2789], ["Cl", "8f", 0.1499, 0.0825, 0.7959]]}}, "notes_on_the_results": {"notes": ["DFT reaches this structure both by itself and after a learned potential has taken the relaxation's first steps. No distortion of lower symmetry was looked for, except any that an order of spins or orbitals brings, so the crystal may be unstable against one.", "The crystal's relaxation moved far from the starting structure.", "Through its 6 Cl, Hg shares edges with 2 I, and corners with 2 I. Through its 4 Cl, I shares an edge with 1 Hg, and a corner with 1 Hg.", "The strongest bonds, judged by their lengths, form chains, and the shortest contact between those is Cl–Cl at 3.50 Å.", "No moments survive from a start with parallel spins.", "The band gap is direct, at the zone-boundary point k = (1, 0, 0). Here k is in the reciprocal axes of the conventional cell."]}, "run_times": {"relaxation_and_ground_state": ["The learned potential PET-MAD, first guess at the structure, which DFT may not use (22 atoms): 19 s on 4 vCPUs (AMD EPYC).", "r²SCAN+rVV10 single point, 2 runs (22 atoms, spin-polarised): 14 s (18 k-points) and 14 s (12 k-points) on 16 vCPUs (Intel Xeon).", "r²SCAN+rVV10 single point (22 atoms, 12 k-points): 15 s on 4 vCPUs (Intel Xeon).", "r²SCAN+rVV10 relaxation, 5 runs (22 atoms): from 12 s (12 k-points, 2 steps) to 52 s (18 k-points, 10 steps) on 16 vCPUs (Intel Xeon), summing to 2.1 min.", "r²SCAN+rVV10 single point with band energies, 2 runs (22 atoms, 18 k-points): 20 s (bands at 32 k-points) and 34 s (bands at 54 k-points) on 16 vCPUs (Intel Xeon).", "r²SCAN+rVV10+SOC single point with band energies (22 atoms, 12 k-points, bands at 11 k-points): 25 s on 16 vCPUs (Intel Xeon).", "Together these used 65 vCPU-minutes."]}}